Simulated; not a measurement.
{"formula": "C4H4BrCuO4PS", "space_group": "P2_1/c", "property": "refractive index and optical absorption", "method": {"name": "r²SCAN+rVV10 by independent particles, moved to HSE06's gap, without excitons, local fields, phonons or spin–orbit coupling", "program": "dft", "known_error": "We have no test on magnets, and in our tests on 54 other crystals with direct gaps over 1.2 eV, it missed the refractive index measured below the gap by 3% on average."}, "notes": ["In a magnet one shift for all transitions is crude, and those within an ion's own shell, which colour many such crystals, are missing. Local fields would lower the index and the absorption most for light polarised perpendicular to its layers. In our tests on four layered semiconductors, that index less the one within the layers was 0.2 to 0.6 too high, so a large birefringence may be half the real one, and a small one many times too small or of the wrong sign.", "The onsets share the error of HSE06's gap. In our tests on nine magnetic oxides of copper, HSE06's gap was always wider than the measured one, by 1.4 eV on average.", "The remaining notes are on the crystal's structure and ground state.", "r²SCAN binds monovalent Cu in oxides too weakly against divalent Cu and the metal, by about 0.1 eV for each Cu atom in our test against measurement. So it makes Cu₂O unstable against CuO and Cu, though the real one is stable.", "Without a U, the gap in r²SCAN+rVV10 of a compound with moments on an open d shell can be several times too narrow.", "r²SCAN+rVV10 can choose the wrong magnetic order, or give one to a crystal that really has none."], "caution": "The crystal's structure or ground state is in some doubt; see the notes after the results.", "structure": {"cell": {"a": 13.375, "b": 7.752, "c": 7.62, "beta": 95.68}, "sites": [["Cu", "4e", -0.0204, -0.0929, 0.1981], ["H", "4e", 0.1322, 0.1443, 0.3664], ["H", "4e", 0.19, 0.1977, 0.7885], ["H", "4e", 0.2086, 0.0184, 0.0405], ["H", "4e", 0.4952, 0.7035, 0.1437], ["C", "4e", 0.2425, 0.7588, 0.5535], ["C", "4e", 0.2622, 0.5853, 0.559], ["C", "4e", 0.3338, 0.6465, 0.0884], ["C", "4e", 0.4183, 0.7449, 0.1168], ["P", "4e", 0.1168, 0.6589, 0.0215], ["O", "4e", 0.0435, 0.6882, 0.5074], ["O", "4e", 0.1047, 0.5554, 0.8475], ["O", "4e", 0.1081, 0.5429, 0.1793], ["O", "4e", 0.1437, 0.272, 0.3738], ["S", "4e", 0.3872, 0.5415, 0.6024], ["Br", "4e", 0.3429, 0.097, 0.5974]], "relaxed_in": "r²SCAN+rVV10", "starting_structure": "a measured one from the Crystallography Open Database"}, "values": {"refractive_index_at_long_wavelengths": 1.8, "electronic_permittivity": 3.25, "refractive_index_at_589_nm": 1.84, "refractive_index_at_589_nm_by_polarisation": {"along c": 1.67, "perpendicular to the bc plane": 1.88, "along b": 1.97}, "birefringence_at_long_wavelengths": 0.28, "birefringence_at_589_nm": 0.299, "abbe_number": 26, "onset_of_direct_absorption_at_1_per_μm_eV": 3.41, "onset_above_band_gap_eV": 0.14, "onset_of_direct_absorption_at_10_per_μm_eV": 5.59, "direct_absorption_at_589_nm_per_μm": 0, "efficiency_of_an_ideal_solar_cell_0.5_μm_thick_by_direct_absorption_percent": 1.7}, "ground_state": {"method": "r²SCAN+rVV10", "program": "dft", "energy_above_hull_meV_per_atom": 254, "magnetic_order": "antiferromagnetic", "kind_of_order_is_decided_in_this_method": false}, "notes_on_the_results": {"notes": ["Every transition is moved up by 1.59 eV, which makes the least direct gap 3.30 eV, as in HSE06. The band gap in HSE06 is 3.28 eV, and without phonons nothing is absorbed between the two.", "The transition across r²SCAN+rVV10's least direct gap, at Γ, is forbidden or nearly so: its Kane energy 2|p|²/m is under 0.01 eV. The first transition at that point whose mean Kane energy is 1 eV or more lies 2.92 eV higher.", "Some polarisation reaches 1 per μm at 3.40 eV, and at 3.50 eV all of them do, a spread of 0.10 eV. The first polarisation lies at 38° from c and the last along b, 90° apart.", "Up to 10 eV, the mean ε₂, smoothed by 0.1 eV, has peaks of 0.70 at 3.9 eV, 3.3 at 6.4 eV, 2.8 at 7.4 eV and 2.5 at 9.0 eV.", "The mean indices, the absorption, its onsets and the efficiency are from n and k averaged over the three principal polarisations, whose permittivities are the eigenvalues of the complex tensor. The electronic permittivity is the mean of those eigenvalues in the static limit, and so needn't be the mean index squared.", "The remaining notes are on the crystal's structure and ground state.", "The crystal's relaxation moved far from the starting structure.", "The magnetic order is undecided, since the lowest states are too close to rank with confidence.", "The gap depends on the order: in r²SCAN+rVV10 and on the same k-points, another state, with a net moment of 0.5 μB per formula unit, has a gap that is 0.05 eV narrower."]}, "run_times": {"this_property": ["HSE06 single point with band energies (64 atoms, 12 k-points, bands at 6 k-points, spin-polarised): 92 s on 32 vCPUs (AMD EPYC).", "r²SCAN+rVV10 single point with independent-particle optics (64 atoms, 60 k-points, 337 bands, k·p interpolation between the k-points, spin-polarised): 4.3 min on 16 vCPUs (AMD EPYC).", "r²SCAN+rVV10 single point with independent-particle optics (64 atoms, 60 k-points, 1 k-point for the optics, 87 empty bands, spin-polarised): 3.8 min on 16 vCPUs (AMD EPYC).", "Together these used 3.0 vCPU-hours."]}}